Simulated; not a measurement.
{"formula": "ZnSe", "space_group": "F-43m", "property": "shifts of the vibrations at Γ with pressure", "method": {"name": "harmonic modes at Γ, from force constants by perturbation theory in r²SCAN, in cells with 2% less and more volume, with the shape and atoms relaxed", "program": "The DFT code, with our own scripts for the modes and their slopes", "known_error": "In our tests on 14 insulators without moments, half of 62 measured slopes, all under 10 cm⁻¹ per GPa, were met within 0.4, and nine in ten within 1.1."}, "notes": ["A Grüneisen parameter is −d ln ν/d ln V, and a slope is that times the frequency over the bulk modulus, both at zero pressure and 0 K.", "Polar modes are taken at their transverse frequencies.", "In our tests, two codes' Grüneisen parameters differed by up to 0.15 for lines above 170 cm⁻¹, and mostly by up to 0.4 for those from 90 to 150, and none under 90 was compared.", "The remaining notes are on the crystal's structure and ground state.", "The gap in r²SCAN is typically 20 to 30% too narrow, by our tests."], "structure": {"cell": {"a": 5.666}, "sites": [["Zn", "4a", 0, 0, 0], ["Se", "4c", 0.25, 0.25, 0.25]], "relaxed_in": "r²SCAN", "starting_structure": "a measured one from the Crystallography Open Database"}, "values": {"highest_mode_slope_cm-1_per_GPa": 5.5, "highest_mode_gruneisen_parameter": 1.75, "least_gruneisen_parameter_of_modes_from_50_cm-1": 1.75, "modes": [{"frequency_cm-1": 204, "symmetry": "T2", "allowed_in": "Raman and infrared", "gruneisen_parameter": 1.75, "slope_cm-1_per_GPa": 5.5, "kinetic_energy_and_motion": "Zn 55%, Se 45%"}], "bulk_modulus_GPa": 65}, "measured": ["The measured highest Raman-active phonon that isn't an LO mode is 205 cm⁻¹, at room temperature, by Raman scattering, on a film (Lin et al., Journal of Applied Physics, 2007).", "A measured frequency includes anharmonicity, which a harmonic one leaves out, and a mode that the measurement doesn't see can lie higher.", "Measured: bulk modulus 61.8 GPa.", "Measured: bulk modulus 64.7 GPa (zincblende, low-temperature limit).", "Measured: bulk modulus 62.4 GPa."], "ground_state": {"method": "r²SCAN", "program": "dft", "energy_above_hull_meV_per_atom": 0, "magnetic_order": "none"}, "notes_on_the_results": {"notes": ["A separate calculation of its harmonic spectrum, by frozen waves, found no imaginary mode at its own wavevectors."]}, "run_times": {"this_property": ["r²SCAN relaxation in a fixed cell, 3 runs (2 atoms, 9×9×9 k-mesh, 1 step): 3 to 6 s each on 4 vCPUs, summing to 14 s.", "r²SCAN DFPT Γ-point phonons with their ground state, 3 runs (2 atoms, 7×7×7 k-mesh): 8 to 18 s each on 4 vCPUs, summing to 34 s.", "Together these used 3.2 vCPU-minutes."]}}